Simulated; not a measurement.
{"formula": "Ti2MoCo", "space_group": "P4/mmm", "property": "magnetic ground state among collinear orders", "method": {"name": "r²SCAN", "program": "dft", "known_error": "On metals of V to Ni other than oxides and halides in our tests, it told rightly whether a magnet has a net moment or is an antiferromagnet in 82 of 96, made strong magnets' net moments 14% too large on average, and gave moments to 13 of 22 that have no magnetic order. Its competing phases and elements may have used any of our builds. Put on one zero, their energies agreed within 0.13 meV per atom in nine of ten, but about one magnetic run in fifty ended in another state."}, "notes": ["The moments are spins alone, and a site's is that within a sphere whose radius is about 0.4 of its atom's shortest bond.", "r²SCAN puts the magnetic metals Cr, Fe and Co too low in energy beside many of their compounds, so one that has been made can seem unstable, most of all where that element is among its competing phases.", "Plain r²SCAN's moments in the antiferromagnetic metals that we tested were about right where the measured ones are large, but 1 to 2 μB too high where those are about 2 μB or less. Plain r²SCAN also gives moments, small or large, to many metals that have no magnetic order."], "caution": "Some of these results are doubtful; see the notes after them.", "values": {"magnetic_order": "antiferromagnetic", "kind_of_order_is_decided_in_this_method": false, "net_moment_μB_per_formula_unit": 0.0, "site_moments_μB": {"Ti": [0.25, -0.25, 0.22, -0.22], "Mo": [0.09, -0.09, 0.0], "Co": [1.25, -1.25]}, "list_of_orders": [{"order": "the ground state's order (spins opposed in none of the Co–Co pairs at 3.08 Å, half at 6.13 Å and none at 6.15 Å)", "energy_meV_per_magnetic_atom": -4.8}, {"order": "spins opposed in none of the Co–Co pairs at 3.08 Å, all at 6.13 Å and none at 6.15 Å", "energy_meV_per_magnetic_atom": -1.8}, {"order": "parallel spins", "energy_meV_per_magnetic_atom": 0}, {"order": "spins opposed in half of the Co–Co pairs at 3.08 Å, none at 6.13 Å and none at 6.15 Å", "energy_meV_per_magnetic_atom": 69}, {"order": "spins opposed in all of the Co–Co pairs at 3.08 Å, none at 6.13 Å and none at 6.15 Å (1.0 μB on Co)", "energy_meV_per_magnetic_atom": 138}]}, "structure": {"cell": {"a": 3.077, "c": 6.135}, "sites": [["Ti", "2g", 0, 0, 0.2578], ["Mo", "1c", 0.5, 0.5, 0], ["Co", "1d", 0.5, 0.5, 0.5]], "relaxed_in": "r²SCAN", "starting_structure": "a calculated one from the Open Quantum Materials Database"}, "ground_state": {"method": "r²SCAN", "program": "dft", "energy_above_hull_meV_per_atom": 46}, "notes_on_the_results": {"notes": ["By their coarse meshes of k-points, the list's energies can be several meV off.", "The magnetic order is undecided, since the lowest states are too close to rank with confidence. One of them has a net moment of 0.5 μB per formula unit, and the values are for another. Spins are parallel out to 4.35 Å, and opposed in half of the Co–Co pairs at 6.13 Å and in none at 6.15 Å. The spins form (001) layers 6.1 Å apart, two up and two down.", "This is the lowest state found from ten collinear starts. The list's distances and energies, per Co, are from rougher runs with fewer k-points, on the structure relaxed from parallel spins. With the full k-points, and relaxed only where that promised a gain, this state lies 3.9 meV per Co below parallel spins. Relaxing this order promised next to no gain, so its structure is the one to which the parallel start relaxed. The list leaves out further states, from +75 up."]}}